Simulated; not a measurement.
{"formula": "Sc3ZrCo2", "space_group": "Pmc2_1", "property": "electric field gradients and quadrupole couplings", "method": {"name": "r²SCAN", "program": "dft", "known_error": "In our tests on 74 crystals, 83 quadrupole couplings of various elements lay typically 10% from the measured ones, and within 25% four times in five, though small ones can be far off."}, "notes": ["The gradients are for atoms at rest. Vzz is the tensor's principal value of largest size. A coupling is the size of eQVzz/h, for the isotope's tabulated quadrupole moment Q (Stone, IAEA, INDC(NDS)-0833, 2021). A site's number counts its element's sites in the structure's order.", "The remaining notes are on the crystal's structure and ground state.", "r²SCAN puts the magnetic metals Cr, Fe and Co too low in energy beside many of their compounds, so one that has been made can seem unstable, most of all where that element is among its competing phases."], "caution": "Some of these results are doubtful; see the notes after them.", "structure": {"cell": {"a": 4.428, "b": 7.872, "c": 6.283}, "sites": [["Sc", "2a", 0, 0.0855, 0], ["Sc", "2a", 0, 0.3307, 0.377], ["Sc", "2b", 0.5, 0.1639, 0.6621], ["Zr", "2b", 0.5, 0.4199, 0.0362], ["Co", "2a", 0, 0.3459, 0.7899], ["Co", "2b", 0.5, 0.1667, 0.2481]], "relaxed_in": "r²SCAN", "starting_structure": "a calculated one from the Alexandria database"}, "values": {"sites": {"Sc1": {"Vzz_1e21_V_per_m2": 1.15, "asymmetry": 0.54, "Vzz_axis": "towards a neighbouring Co", "isotope": "45Sc", "quadrupole_coupling_size_MHz": 6.14, "highest_NQR_line_MHz": 1.28}, "Sc2": {"Vzz_1e21_V_per_m2": 1.01, "asymmetry": 0.18, "Vzz_axis": "at 13° to its shortest bond (to Co)", "isotope": "45Sc", "quadrupole_coupling_size_MHz": 5.35, "highest_NQR_line_MHz": 1.14}, "Sc3": {"Vzz_1e21_V_per_m2": -1.47, "asymmetry": 0.33, "Vzz_axis": "at 78° to its shortest bond (to Co)", "isotope": "45Sc", "quadrupole_coupling_size_MHz": 7.84, "highest_NQR_line_MHz": 1.66}, "Zr": {"Vzz_1e21_V_per_m2": 3.85, "asymmetry": 0.87, "isotope": "91Zr", "quadrupole_coupling_size_MHz": 16.4, "highest_NQR_line_MHz": 4.42}, "Co1": {"Vzz_1e21_V_per_m2": -3.87, "asymmetry": 0.63, "isotope": "59Co", "quadrupole_coupling_size_MHz": 39.3, "highest_NQR_line_MHz": 8.06}, "Co2": {"Vzz_1e21_V_per_m2": 5.75, "asymmetry": 0.08, "isotope": "59Co", "quadrupole_coupling_size_MHz": 58.4, "highest_NQR_line_MHz": 12.5}}}, "ground_state": {"method": "r²SCAN", "program": "dft", "energy_above_hull_meV_per_atom": 112, "magnetic_order": "none"}, "notes_on_the_results": {"notes": ["At Zr, Co1 and Co2, a coarser mesh of k-points may change the gradient by up to a quarter, or by 0.04 × 10²¹ V/m² where it is small.", "Where the asymmetry is near 1, Vzz's sign and axis say little."]}, "run_times": {"this_property": ["r²SCAN single point with electric field gradients, 2 runs (12 atoms): 21 s (420 k-points) and 40 s (840 k-points) on 16 vCPUs (AMD EPYC)."]}}